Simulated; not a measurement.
{"formula": "C12H24Br2FeN24O6", "space_group": "P-1", "property": "effective masses", "method": {"name": "r²SCAN+rVV10 without spin–orbit coupling or phonons, as the bare bands' conductivity masses, averaged over each edge's carriers at 300 K", "program": "The DFT code and BoltzTraP2 26.3.1"}, "notes": ["A carrier's mass is the harmonic mean over directions.", "The distance to the next band is the least at one k-point, among the states within 0.1 eV of the edge.", "A density-of-states mass gives the effective density of states at 300 K, and can lie under the conductivity mass where a band isn't parabolic.", "Values are capped at 50 mₑ. A heavier mass is only rough, and the interpolation's noise can make it far too light.", "Coordinates of k are in the reciprocal axes of the conventional cell."], "caution": "Some of these results are doubtful; see the notes after them.", "structure": {"cell": {"a": 7.188, "b": 8.122, "c": 12.306, "alpha": 77.65, "beta": 75.57, "gamma": 88.95}, "sites": [["Fe", "1a", 0, 0, 0], ["C", "2i", 0.0678, 0.9676, 0.6705], ["C", "2i", 0.1343, 0.1638, 0.7538], ["C", "2i", 0.2656, 0.2662, 0.01], ["C", "2i", 0.4689, 0.7864, 0.1089], ["C", "2i", 0.4751, 0.1516, 0.2816], ["C", "2i", 0.4868, 0.6215, 0.655], ["O", "2i", -0.0025, 0.5104, 0.1349], ["O", "2i", 0.0794, 0.4425, 0.3411], ["O", "2i", 0.1481, 0.7951, 0.9971], ["N", "2i", 0.0063, 0.0833, 0.2199], ["N", "2i", 0.0379, 0.0397, 0.8333], ["N", "2i", 0.1589, 0.1228, 0.6501], ["N", "2i", 0.2365, 0.1309, 0.9732], ["N", "2i", 0.2717, 0.2199, 0.5514], ["N", "2i", 0.2959, 0.1409, 0.4729], ["N", "2i", 0.3785, 0.6029, 0.7591], ["N", "2i", 0.4013, 0.7471, 0.7989], ["N", "2i", 0.4174, 0.2247, 0.3743], ["N", "2i", 0.4052, 0.0971, 0.8978], ["N", "2i", 0.4493, 0.54, 0.034], ["N", "2i", 0.4516, 0.322, 0.9598], ["H", "2i", 0.0307, 0.6034, 0.5951], ["H", "2i", 0.0405, 0.4864, 0.2067], ["H", "2i", 0.0645, 0.9009, 0.6039], ["H", "2i", 0.0866, 0.6849, 0.0428], ["H", "2i", 0.1405, 0.5188, 0.8378], ["H", "2i", 0.1329, 0.5332, 0.3668], ["H", "2i", 0.1904, 0.2791, 0.7652], ["H", "2i", 0.1624, 0.3278, 0.0668], ["H", "2i", 0.2356, 0.7806, 0.924], ["H", "2i", 0.3223, 0.7733, 0.1598], ["H", "2i", 0.4245, 0.0274, 0.2811], ["H", "2i", 0.5064, 0.5313, 0.6006], ["Br", "2i", 0.2617, 0.7338, 0.4312]], "relaxed_in": "r²SCAN+rVV10", "starting_structure": "a measured one from the Crystallography Open Database"}, "values": {"electron_mass_mₑ": 15, "electron_masses_by_direction_mₑ": {"at 2° from [111]": 6.9, "at 10° from [11−1]": 19, "at 12° from [1−10]": "over 50"}, "electron_density_of_states_mass_mₑ": 9.0, "effective_density_of_conduction_states_at_300_K_per_cm3": 6.7e+20, "conduction_bottom_at": "zone-boundary point k = (0, 0.5, 0.5)", "distance_to_the_next_conduction_band_eV": 0.0, "hole_mass_mₑ": 17, "hole_masses_by_direction_mₑ": {"at 11° from [110]": 7.0, "at 10° from [1−10]": 43, "at 9° from the normal to the ab plane": "over 50"}, "hole_density_of_states_mass_mₑ": 8.7, "effective_density_of_valence_states_at_300_K_per_cm3": 6.5e+20, "valence_top_at": "zone-boundary point k = (0, 0.5, 0.5)", "distance_to_the_next_valence_band_eV": 0.24}, "ground_state": {"method": "r²SCAN+rVV10", "program": "dft", "energy_above_hull_meV_per_atom": 339, "magnetic_order": "none"}, "notes_on_the_results": {"notes": ["Electrons, whose edge lies at the zone-boundary point k = (0, 0.5, 0.5): 6.90 mₑ at 2° from [111], 19.2 at 10° from [11−1] and 130 at 12° from [1−10], with a harmonic mean of 14.7. Their density-of-states mass, with all bands and valleys, is 8.96 mₑ. At the edge's own wavevector, the next band lies 0.10 eV higher. Among the states within 0.1 eV of the edge, that vertical distance falls to zero.", "Holes, whose edge lies at the zone-boundary point k = (0, 0.5, 0.5): 7.01 mₑ at 11° from [110], 43.0 at 10° from [1−10] and 150 at 9° from the normal to the ab plane, with a harmonic mean of 17.4. Their density-of-states mass, with all bands and valleys, is 8.73 mₑ. At the edge's own wavevector, the next band lies 0.29 eV lower. Among the states within 0.1 eV of the edge, that vertical distance falls to about 0.24 eV.", "The gap of these bands, 0.63 eV, is well under HSE06's with spin–orbit coupling, 1.90, but HSE06 can overstate the gaps of such compounds, so either may be the nearer.", "The remaining notes are on the crystal's structure and ground state.", "Its volume ends 6% smaller than in the measured structure from which it began. The calculation leaves out thermal and zero-point expansion.", "At its size, the gap in r²SCAN+rVV10 is typically 20 to 40% too narrow, by our tests, and can be under half the real one."], "on_the_method": {"known_error": "We have no test on bands as narrow as its electrons' and holes', whose masses depend strongly on the functional, and whose real carriers often hop as small polarons."}}, "run_times": {"this_property": ["r²SCAN+rVV10 single point with band energies, 5 runs (69 atoms, 36 k-points): from 34 s (bands at 46 k-points) to 91 s (bands at 320 k-points) on 16 vCPUs (AMD EPYC), summing to 5.1 min.", "BoltzTraP2, band interpolation and Boltzmann transport (69 atoms, 6 bands, 331 irreducible k-points): 5 s on 4 vCPUs (AMD EPYC).", "Together these used 82 vCPU-minutes."]}}